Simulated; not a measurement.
{"formula": "Y2Rh4Pt2B", "space_group": "I4/mmm", "property": "orbital make-up of the electronic states", "method": {"name": "r²SCAN, with Löwdin's projections of the states", "program": "our DFT code", "known_error": "In our tests on 61 crystals, our DFT code and VASP agreed within 0.05 eV on a centre and 1 point on a share nine times in ten, but another choice of orbitals often changes a share by 10 to 60% of itself, and typically moves a centre by 0.1 eV, or by 0.3 for an early metal's d and 0.7 for a metal's p."}, "notes": ["Our DFT code projects the states on free atoms' orbitals, made orthogonal by Löwdin's method, and our own script averages over energy, so counts and shares are approximate.", "A shell's centre is the mean energy of the middle 80% of its filled states, over all its element's atoms, and its marks are the means around their 10% and 90% points. Its count includes its share of the bonds, so a formally empty shell has one too.", "Energies are from the Fermi level, and states are counted down to −12 eV, or −17 for Y 4d and B 2p. A shell may have gaps between its marks, so its centre is a mean and needn't be a level. Weight in a distant band can pull a mark far out, and the centre too.", "Densities of states are of both spins, and are converged to about 5%, except beside narrow peaks and in dips. Those at the Fermi level are averaged over about 0.1 eV, so beside a steep edge they take in its tail.", "The rest of the states lies in shells that aren't named, such as most elements' outer s, or in no orbital, as between the atoms. Most metals' empty p shells aren't projected on, so their neighbours' counts and shares take in part of that weight.", "The d shell of Y is wide enough to take in part of the neighbours' states, so its weight in the filled states and at the Fermi level can be too high.", "These states are calculated without spin–orbit coupling, which would split Pt 5d."], "values": {"filled_shells": {"Y 4d": {"electrons_per_atom": 2.1, "centre_eV": -2.81, "lower_mark_eV": -5.2, "upper_mark_eV": -0.7}, "Rh 4d": {"electrons_per_atom": 8.3, "centre_eV": -2.32, "lower_mark_eV": -4.6, "upper_mark_eV": -0.8}, "Pt 5d": {"electrons_per_atom": 8.9, "centre_eV": -3.59, "lower_mark_eV": -5.3, "upper_mark_eV": -1.4}, "B 2p": {"electrons_per_atom": 2.4, "centre_eV": -4.77, "lower_mark_eV": -6.5, "upper_mark_eV": -1.3}}, "states_at_the_fermi_level_per_eV_per_atom": 0.84, "mean_states_per_eV_per_atom_in_ranges_from_the_fermi_level": {"−1.5 to 0 eV": 1.05, "−0.3 to 0 eV": 0.71, "0 to 0.3 eV": 0.76, "0 to 1.5 eV": 0.24}, "shares_at_the_fermi_level_percent": {"Rh 4d": 67, "Pt 5d": 20, "Y 4d": 5, "B 2p": 2, "the rest": 7}, "states_at_the_fermi_level_per_eV_per_atom_of_its_element": {"Y 4d": 0.18, "Rh 4d": 1.27, "Pt 5d": 0.74, "B 2p": 0.13}}, "structure": {"cell": {"a": 5.847, "c": 8.137}, "sites": [["Y", "4d", 0, 0.5, 0.25], ["Rh", "8h", 0.2553, 0.2553, 0], ["Pt", "4e", 0, 0, 0.2603], ["B", "2a", 0, 0, 0]], "relaxed_in": "r²SCAN", "starting_structure": "a calculated one from the Alexandria database"}, "ground_state": {"method": "r²SCAN", "program": "our DFT code", "energy_above_hull_meV_per_atom": 0, "magnetic_order": "none"}, "notes_on_the_results": {"notes": ["Within 1.5 eV of the Fermi level the density of states, per eV and atom and averaged over about 0.1 eV, is highest (1.85) at −1.30 eV. Within 1.5 eV of the Fermi level it is lowest (0.029) at +1.15 eV."]}, "run_times": {"this_property": ["Our DFT code, r²SCAN single point with density of states (9 atoms, 9×9×9 k-mesh, 16×16×16 k-mesh for the density of states): 24 s on 16 vCPUs (AMD EPYC)."]}}